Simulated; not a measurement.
{"formula": "SrMn2As2", "space_group": "P-3m1", "property": "sound speeds, the Debye temperature, and rough estimates of the thermal conductivity", "method": {"name": "Christoffel's equation for sound, starting from the crystal as relaxed in PBE+D3", "program": "dft", "run_in": "PBE+D3", "by_quantity": ["Debye temperature, longitudinal speed of sound, transverse speed of sound: PBE+D3, from the elastic constants"], "in_general": "The elastic constants, from strained cells in the ground state's own method, give the speeds and the Debye temperature. Cahill's model gives the conductivity of a glass, and Slack's formula a rough one for the crystal, with no scattering calculated and the anharmonicity guessed from Poisson's ratio. In our test on 51 measured crystals, with r²SCAN's elastic constants, Slack's was typically off by a factor of 2.6, either way. The ground state's own program gives the stresses. Our own scripts fit the elastic constants to them, and apply the published formulas."}, "values": {"longitudinal_sound_speed_of_a_polycrystal_in_km/s": 4.29, "shear_sound_speed_of_a_polycrystal_in_km/s": 2.52, "Debye_mean_of_the_sound_speeds_in_km/s": 2.75, "highest_sound_speed_in_any_direction_in_km/s": 4.76, "lowest_sound_speed_in_any_direction_in_km/s": 2.02, "acoustic_impedance_of_a_polycrystal_in_MRayl": 23.1, "Debye_temperature_from_the_elastic_constants_in_K": 295, "least_lattice_thermal_conductivity_at_300_K_by_Cahill's_model_in_W/(m_K)": 0.63, "lattice_thermal_conductivity_at_300_K_by_Slack's_formula_in_W/(m_K)": null}, "structure": {"cell": {"a": 4.151, "c": 7.183}, "sites": [["Sr", "1a", 0, 0, 0], ["Mn", "2d", "1/3", "2/3", 0.3894], ["As", "2d", "1/3", "2/3", 0.7249]], "relaxed_in": "PBE+D3", "starting_structure": "a calculated one from the Materials Project"}, "notes_on_the_results": {"notes": ["Sound, from the elastic constants by the DFT code's PBE+D3: in a polycrystal 4.29 km/s lengthwise and 2.52 in shear, from a bulk modulus of 53.8 GPa, a shear modulus of 34.0 GPa and a density of 5.38 g/cm³. Its acoustic impedance is 23.1 MRayl.", "The three waves' speeds in km/s are 4.14, 3.05 and 2.02 along a; 4.58, 2.79 and 2.79 along c. Over all directions they range from 2.02 to 4.76.", "Debye temperature: 295 K, from a mean speed of 2.75 km/s, which is over the single crystal's directions and weights the slowest waves most.", "Cahill's model gives 0.63 W/(m K) at 300 K for the conductivity that its lattice would have as a glass, which is roughly the least that it could have.", "In PBE+D3 it is a metal, whose electrons carry and scatter heat, so Slack's estimate is left out."]}, "run_times": {"this_calculation": ["PBE+D3 relaxation in a fixed cell for the elastic constants, 5 runs (5 atoms, 2,560 k-points, spin-polarised): from 68 s (3 steps) to 5.8 min (4 steps) on 16 vCPUs, summing to 20 min."]}}